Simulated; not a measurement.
{"formula": "(NH4)3KCu2Cl8·4H2O", "space_group": "P-4", "property": "orbital make-up of the electronic states", "method": {"name": "r²SCAN+U+rVV10 (U = 3 eV on Cu), with Löwdin's projections of the states", "program": "our DFT code", "known_error": "In our tests on eleven compounds of Cr to Ni, VASP's U, which acts on other orbitals than our DFT code's, gave the d states 1 to 9 points more of the valence edge, in one made the lowest empty state another band's, and moved the d states' centre up by up to 0.4 eV and the anion's p down by up to 0.6 in the five where those were compared, while another choice of orbitals often changes a share by 10 to 60% of itself."}, "notes": ["Our DFT code projects the states on free atoms' orbitals, made orthogonal by Löwdin's method, and our own script averages over energy, so counts and shares are approximate.", "A shell's centre is the mean energy of the middle 80% of its filled states, over all its element's atoms, and its marks are the means around their 10% and 90% points. Its count includes its share of the bonds, so a formally empty shell has one too.", "What a shell has below the lowest energy that is counted, as in the 2s bands of N, O and F, is left out, so its count can be short.", "Energies are from the valence-band top, and states are counted down to −12 eV, or −17 for K 3p. A shell may have gaps between its marks, so its centre is a mean and needn't be a level. Weight in a distant band can pull a mark far out, and the centre too.", "The U lowers the filled states of the shell that it acts on and raises the empty ones, so these figures depend on its size.", "The shares of the highest filled and the lowest empty state are means over any states that are degenerate with them. Those within 0.3 eV can differ, since a flatter band nearby can outweigh that state.", "The rest of the states lies in shells that aren't named, such as most elements' outer s, or in no orbital, as between the atoms. Most metals' empty p shells aren't projected on, so their neighbours' counts and shares take in part of that weight.", "The remaining notes are on the crystal's structure and ground state.", "In our tests on ten oxides and oxychlorides of divalent Cu, the gap in r²SCAN with a U missed measured ones by 0.4 eV on average, and was from 1.0 too narrow to 0.4 too wide.", "r²SCAN+U+rVV10 can choose the wrong magnetic order, or give one to a crystal that really has none."], "caution": "The crystal's structure or ground state is in some doubt; see the notes after the results.", "values": {"filled_shells": {"K 3p": {"electrons_per_atom": 6.0, "centre_eV": -11.7, "lower_mark_eV": -11.7, "upper_mark_eV": -11.7}, "Cu 3d": {"electrons_per_atom": 9.2, "centre_eV": -3.37, "lower_mark_eV": -4.9, "upper_mark_eV": -1.3}, "O 2p": {"electrons_per_atom": 5.1, "centre_eV": -4.84, "lower_mark_eV": -8.2, "upper_mark_eV": -1.4}, "N 2p": {"electrons_per_atom": 4.2, "centre_eV": -7.59, "lower_mark_eV": -7.8, "upper_mark_eV": -6.7}, "H 1s": {"electrons_per_atom": 0.4, "centre_eV": -7.65, "lower_mark_eV": -8.2, "upper_mark_eV": -5.2}, "Cl 3p": {"electrons_per_atom": 5.7, "centre_eV": -1.3, "lower_mark_eV": -2.7, "upper_mark_eV": -0.6}}, "shares_within_0.3_eV_of_the_valence_band_top_percent": {"Cl 3p": 74, "Cu 3d": 13, "O 2p": 9, "the rest": 3}, "shares_within_0.3_eV_of_the_conduction_band_bottom_percent": {"Cu 3d": 64, "Cl 3p": 22, "O 2p": 8, "H 1s": 1, "the rest": 5}, "shares_of_the_highest_filled_state_percent": {"Cl 3p": 79, "Cu 3d": 13, "O 2p": 7, "the rest": 2}, "shares_of_the_lowest_empty_state_percent": {"Cu 3d": 62, "Cl 3p": 26, "O 2p": 6, "H 1s": 1, "the rest": 5}, "other_spins_edge_below_the_valence_band_top_eV": 0.36, "other_spins_edge_above_the_conduction_band_bottom_eV": 3.16, "top_and_bottom_have_opposite_spins": true}, "structure": {"cell": {"a": 7.449, "c": 7.886}, "sites": [["K", "1a", 0, 0, 0], ["Cu", "2g", 0, 0.5, 0.2474], ["O", "2g", 0, 0.5, 0.0007], ["O", "2g", 0, 0.5, 0.4946], ["N", "1b", 0, 0, 0.5], ["N", "1c", 0.5, 0.5, 0], ["N", "1d", 0.5, 0.5, 0.5], ["H", "4h", 0.0786, 0.081, 0.5752], ["H", "4h", 0.0751, 0.4242, 0.5668], ["H", "4h", 0.0762, 0.4252, 0.9284], ["H", "4h", 0.4178, 0.4226, 0.5752], ["H", "4h", 0.4186, 0.4218, 0.9248], ["Cl", "4h", 0.2126, 0.281, 0.2462], ["Cl", "4h", 0.2246, 0.2743, 0.7498]], "relaxed_in": "r²SCAN+U+rVV10 (U = 3 eV on Cu)", "starting_structure": "a calculated one from the Materials Project"}, "ground_state": {"method": "r²SCAN+U+rVV10", "program": "our DFT code", "energy_above_hull_meV_per_atom": 3, "magnetic_order": "ferromagnetic", "kind_of_order_is_decided_in_this_method": false}, "notes_on_the_results": {"notes": ["The highest energy at which K 3p holds most of the states is −11.65 eV, and the next band begins 3.25 eV above that.", "The remaining notes are on the crystal's structure and ground state.", "The magnetic order is undecided, since the lowest states are too close to rank with confidence.", "The gap depends on the order: in r²SCAN+U+rVV10 and on the same k-points, another state, with opposed spins and no net moment, has a gap that is 0.10 eV wider.", "The electrons with a U may settle in several states, and this is the lowest that a search found in this cell."]}, "run_times": {"this_property": ["Our DFT code, r²SCAN+U+rVV10 single point with density of states (38 atoms, 4×4×4 k-mesh, 448-point k-mesh for the density of states, spin-polarised): 3.4 min on 16 vCPUs (Intel Xeon)."]}}